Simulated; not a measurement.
{"formula": "Zn2TeSe", "space_group": "Cm", "property": "point defect", "of": {"defect": "Zn vacancy", "site": ["Zn", "2a", 0, 0, 0]}, "method": {"name": "r²SCAN+rVV10 supercell at one k-point, searched from several starting structures in PBEsol, corrected for its size, and set against HSE06's band edges", "program": "VASP 6.6.1, with our DFT code for the band edges and the permittivity, and pydefect 0.10.1 for the correction", "known_error": "This sort of defect wasn't checked systematically, but donors' levels deeper than 0.1 eV were 0.4 eV from measured ones on average, and anion vacancies' 0.6 eV; formation energies were 0.5 eV off for Schottky and Frenkel pairs, nearly all in halides, and a like calculation of neutral oxygen vacancies was 0.8 eV off."}, "notes": ["Charges from +4 to −2 were calculated, in a supercell of 48 atoms whose images lie 11.0 Å apart. There, at one mean-value k-point, away from Γ, VASP relaxed 30 defect structures with PBEsol, and then, with r²SCAN+rVV10, the best at each charge that the defect held. A relaxation stops, often at its first step in the second functional, once it is predicted to gain under 4 meV more in the first or 8 meV in the second, and that gain is counted. One that runs out of steps may have up to 50 meV left. The size correction (after Kumagai and Oba) uses a static permittivity of 9.9 to 10.1 by axis. Of three sites it is on the one that is lowest at a charge of −2, by 0.00 and 0.02 eV in PBEsol. Its other charges were started only there, and on another site its levels may differ. Of the four sites that Zn has, only three were calculated.", "At a charge of 0 or above, the vacancy's holes can bond the anions around it in many ways. So further starting structures brought those anions together, or moved one towards the empty site. The most promising new structures, if any, were also relaxed in r²SCAN+rVV10, and count where it finds them clearly lower. A still lower one isn't ruled out.", "Only the nearest neighbours are listed, so longer bonds may be left out.", "The remaining notes are on the crystal's structure and ground state.", "The gap in r²SCAN+rVV10 is typically 20 to 30% too narrow, by our tests.", "With spin–orbit coupling a gap in r²SCAN+rVV10 is usually too narrow, so it needn't be nearer the real one than the gap without."], "caution": "Some of these results are doubtful; see the notes after them.", "values": {"host_band_gap_eV": 2.1, "stable_charges": [0, -2], "further_charges_may_be_stable": true, "transition_levels": [{"charges": "0/-2", "above_valence_band_eV": 0.23, "below_conduction_band_eV": 1.88}], "formation_energy_with_fermi_level_at_valence_band_top_eV": {"+3": 2.95, "+2": 2.63, "0": 2.39, "-2": 2.84}, "formation_energy_with_fermi_level_in_mid_gap_eV": 0.74, "growth_for_these_energies": {"favours_the_defect": "most", "chemical_potentials_from_elements_at_0_K_eV": {"Zn": -1.07}, "in_equilibrium_with": ["the phases into which the crystal would decompose, in its place", "elemental Te", "solid ZnTe from the Materials Project"]}, "opposite_growth": {"chemical_potentials_from_elements_at_0_K_eV": {"Zn": 0.0}, "in_equilibrium_with": ["the phases into which the crystal would decompose, in its place", "elemental Zn"], "adds_to_formation_energy_eV": 1.07}}, "structure": {"cell": {"a": 13.736, "b": 4.154, "c": 7.17, "beta": 100.22}, "sites": [["Zn", "2a", 0, 0, 0], ["Zn", "2a", 0.2363, 0, 0.7482], ["Zn", "2a", 0.4827, 0, 0.4668], ["Zn", "2a", 0.7463, 0, 0.2215], ["Te", "2a", 0.4301, 0, 0.8009], ["Te", "2a", 0.6761, 0, 0.54], ["Se", "2a", 0.1819, 0, 0.0543], ["Se", "2a", 0.9276, 0, 0.2906]], "relaxed_in": "r²SCAN+rVV10", "starting_structure": "a calculated one from the Alexandria database"}, "ground_state": {"method": "r²SCAN+rVV10", "program": "our DFT code", "energy_above_hull_meV_per_atom": 18, "magnetic_order": "none"}, "notes_on_the_results": {"notes": ["Aligned by the mean electrostatic potential, HSE06's valence-band top lies 0.27 eV below r²SCAN+rVV10's, and its conduction-band bottom 0.24 eV above r²SCAN+rVV10's, whose gap is 1.59 eV with the supercell's settings. These values leave out spin–orbit coupling, which narrows the ground state's gap by 0.17 eV. Unless it is said below, a deep level stays put while those edges move, so its depth changes by that edge's shift.", "The level (0/−2) takes more than one electron at once, but there the charge −1 lies 0.04 eV higher by a hydrogen-like estimate, so near that a negative U isn't shown. No positive state was found to be stable in the gap (though the crossing (+2/0) lies only 0.12 eV inside the valence band).", "At a charge of −2, its 2 nearest Se (at first 2.46 Å away) move about 0.1 Å inwards, and its 2 nearest Te (at first 2.60 Å away) move about 0.25 Å inwards. At a charge of 0, its 2 nearest Se (at first 2.46 Å away) move by 0.1 to 0.5 Å inwards, and its 2 nearest Te (at first 2.60 Å away) move by 0.1 to 0.6 Å inwards, and one Se and one Te have formed a bond of 2.67 Å.", "At a charge of +2 it or the atoms near it can rearrange, but the best such structure that was found misses being stable by 0.24 eV where it comes nearest: one Te atom nearby moves 3.0 Å, into the empty site, and then has 2 Se at 2.75 to 2.78 Å and 1 Te at 2.85 Å.", "These energies put the crystal 18 meV per atom above its competing phases of other formulas, which is within the functional's error, so it is taken as level with them, which narrows the chemical potentials' range or fixes them.", "With the Fermi level at the valence-band top, the formation energy is 3.71 eV at a charge of +4 and 3.43 eV at +1. By these runs those charges are never stable, and in a larger cell the defect may not keep them.", "With the Fermi level less than 0.68 eV below the conduction-band bottom its energy is below zero, so it would form until it had pushed the Fermi level back.", "Another form of this crystal is 4 meV per atom lower, so this one may be unstable to a distortion that this supercell can't hold."]}, "run_times": {"this_property": ["Our DFT code, r²SCAN single point, 2 runs (8 atoms): 9 s (60 k-points) and 20 s (192 k-points) on 4 vCPUs (AMD EPYC).", "Our DFT code, r²SCAN single point with band energies, 4 runs (8 atoms): from 11 s (60 k-points, bands at 15 k-points) to 27 s (60 k-points, bands at 108 k-points) on 4 vCPUs (AMD EPYC), summing to 63 s.", "Our DFT code, HSE06 single point with band energies (8 atoms, 64 k-points, bands at 1 k-point): 72 s on 16 vCPUs (AMD EPYC).", "Our DFT code, r²SCAN DFPT Γ-point phonons, permittivity and Born charges with their ground state (8 atoms, 80 k-points, 480-point k-mesh for the density and further k-points of its own for the field's response): 2.2 min on 16 vCPUs (AMD EPYC).", "pydefect, finite-size charge corrections, 26 runs: 1 to 4 s each on 4 vCPUs, summing to 58 s.", "Its runs, timed or not, include those on the perfect crystal, and any on an element, but not those behind its hull of competing phases."]}}